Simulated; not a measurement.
{"material": "LaPt₂ on diamond(001)", "family": "contacts to diamond", "design": {"semiconductor": "diamond", "face": "(001)", "contact": "LaPt2", "termination": null}, "name": "LaPt₂ on diamond(001)", "semiconductor": "diamond", "semiconductor_face": "(001)", "contact": "LaPt2", "contact_structure": "relaxed from COD 1523578", "contact_space_group": "Fd-3m", "spin": "none, so any magnetic order is left out", "terminating_element": null, "segregated_element": null, "method": "Periodic cells of alternating semiconductor and contact, each with two interfaces and its own orientation of the contact, which takes the strain. The learned potential PET-MAD chose each cell's endings and arrangement. Our DFT code then relaxed all but the semiconductor's middle in r²SCAN (PAW, 480 eV). A barrier joins r²SCAN's Fermi level to the bulk's HSE06 band edges through the electrostatic potential in that middle, with spin–orbit coupling in the valence edge. It and the interface energy are means of the cell's two interfaces. The interface energy is against the bulk semiconductor and the strained contact, whose strain energy is the learned potential's, at the chemical potentials given, which are in the middle of any range that is left free, and against the pure element for any added atoms. That with no reservoir has each cell at the potentials that favour it least, of those that the two crystals allow. A relaxation has settled once its forces are under 0.12 eV/Å and the next step promises under 0.03 eV, or once they are under 0.35 eV/Å and two steps have gained under 0.03 eV.", "check_against_measurements": {"summary": "This method failed its comparison with measurements on such contacts. Against published hole barriers of 38 contacts on bare or terminated diamond, it was 0.62 eV off (root mean square), and 0.31 eV too high on average. The difference between two contacts or terminations was 0.66 eV off, which ties with the 0.67 eV of predicting none. Compounds and interface energies are unchecked. That comparison came before terminated faces were made to keep their order, and a rerun of most of those cases was no better. The calculated gap is 5.30 eV, against a measured 5.47 (as quoted by Baumann and Nemanich, Journal of Applied Physics 83, 2072, 1998). So these values are this method's, and aren't known to be a real contact's.", "properties": {}}, "notes": ["with one cell, the barrier is that of the arrangement found, and another search could give a different one", "every interface is clean and at 0 K; the search lets the outer 3 to 4 Å of each crystal mix, which for a reactive metal can take up most or all of the contact, as that may be only 11 Å thick", "the search is short and can miss the lowest arrangement, and the barriers have no image lowering or band bending", "the k-mesh is shifted to leave out the zone's centre, so states at a band's very edge aren't sampled; a negative barrier means that the Fermi level lies in the band, and its size is rough", "VASP supplied the band edges' small steps from the k-mesh to the true extrema, and the spin–orbit shift"], "electron_barrier_eV": 3.98, "hole_barrier_eV": 1.31, "hse06_band_gap_eV": 5.3, "interface_energy_J_per_m2": 4.44, "interface_energy_with_no_reservoir_J_per_m2": 5.1, "values_are": "means over the cells", "cells_without_a_result": 0, "barrier_standard_error_eV": 0.14, "barrier_standard_error_is": "from the 0.14 eV by which such a contact's cells usually scatter", "chemical_potentials_against_the_elements_eV": {"C": 0.0, "La": -1.74, "Pt": -0.87}, "cells": [{"contact_face": "(100)", "contact_strains_percent": [1.8, 1.8], "area_angstrom2": 31.7, "formula": "C93La8Pt13", "electron_barrier_eV": 3.98, "hole_barrier_eV": 1.31, "interface_energy_J_per_m2": 4.44, "rough_electron_barriers_at_the_semiconductors_upper_and_lower_faces_from_the_field_in_its_middle_eV": [3.86, 4.1], "k_mesh": [6, 6, 1], "largest_force_eV_per_angstrom": 0.339, "relaxation_settled": true, "thickest_mixed_layer_angstrom": 0.0, "contact_atoms": 21, "contact_atoms_over_3.6_angstrom_from_the_semiconductors": 14, "structure_from_the_learned_potential": {"lattice_angstrom": [[2.518, 5.035, 0.0], [-5.035, 2.518, 0.0], [-1.861, 0.582, 31.516]], "species": ["Pt", "Pt", "La", "Pt", "La", "C", "C", "C", "C", "C", "C", "C", "C", "C", "C", "C", "C", "C", "C", "C", "C", "C", "C", "C", "C", "C", "C", "C", "C", "C", "C", "C", "C", "C", "C", "C", "C", "C", "C", "C", "C", "C", "C", "C", "C", "C", "C", "C", "C", "C", "C", "C", "C", "C", "C", "C", "C", "C", "C", "C", "C", "C", "C", "C", "C", "C", "C", "C", "C", "C", "C", "C", "C", "C", "C", "C", "C", "C", "C", "C", "C", "C", "C", "C", "C", "C", "C", "C", "C", "C", "C", "C", "C", "C", "C", "C", "C", "C", "La", "Pt", "Pt", "La", "Pt", "Pt", "La", "Pt", "Pt", "La", "Pt", "Pt", "La", "Pt", "Pt", "La"], "cartesian_positions_angstrom": [[-0.237, 1.119, -11.93], [-2.745, 2.584, -11.924], [-0.437, 3.824, -10.323], [-3.371, 4.636, -10.071], [-1.427, 7.0, -9.244], [1.306, 2.952, -8.014], [-1.266, 4.604, -7.924], [-1.312, 3.012, -7.926], [1.297, 4.585, -7.907], [0.014, 2.59, -7.19], [0.001, 4.951, -7.153], [-2.508, 5.039, -7.134], [-2.424, 2.598, -7.087], [2.425, 4.977, -7.065], [-0.017, 1.259, -6.316], [-2.496, 1.265, -6.314], [-2.599, 3.792, -6.216], [-2.448, 6.282, -6.201], [0.011, 3.766, -6.164], [-1.257, 1.264, -5.367], [-3.807, 3.78, -5.35], [-1.221, 6.304, -5.348], [-1.268, 3.787, -5.317], [1.266, 3.757, -5.308], [-3.772, 2.52, -4.454], [1.268, 5.034, -4.455], [-1.269, 2.519, -4.455], [1.249, 2.509, -4.442], [-1.248, 5.044, -4.452], [0.0, 5.036, -3.561], [-2.518, 2.518, -3.561], [-2.518, 5.036, -3.561], [0.0, 0.0, -3.561], [0.0, 2.518, -3.561], [0.0, 6.294, -2.67], [-2.518, 3.777, -2.67], [-2.518, 6.294, -2.67], [0.0, 1.259, -2.67], [0.0, 3.777, -2.67], [1.259, 3.777, -1.78], [-1.259, 1.259, -1.78], [-1.259, 3.777, -1.78], [-1.259, 6.294, -1.78], [-3.777, 3.777, -1.78], [1.259, 5.036, -0.89], [-1.259, 2.518, -0.89], [-1.259, 5.036, -0.89], [-3.777, 2.518, -0.89], [1.259, 2.518, -0.89], [-2.518, 5.036, 0.0], [0.0, 0.0, 0.0], [0.0, 2.518, 0.0], [0.0, 5.036, 0.0], [-2.518, 2.518, 0.0], [-2.518, 6.294, 0.89], [0.0, 1.259, 0.89], [0.0, 3.777, 0.89], [-2.518, 1.259, 0.89], [-2.518, 3.777, 0.89], [-1.259, 3.777, 1.78], [-1.259, 6.294, 1.78], [-3.777, 3.777, 1.78], [1.259, 3.777, 1.78], [-1.259, 1.259, 1.78], [-1.259, 5.036, 2.67], [-3.777, 2.518, 2.67], [1.259, 2.518, 2.67], [1.259, 5.036, 2.67], [-1.259, 2.518, 2.67], [0.0, 2.518, 3.561], [0.0, 5.036, 3.561], [-2.518, 2.518, 3.561], [-2.518, 5.036, 3.561], [0.0, 0.0, 3.561], [-2.523, 1.247, 4.44], [-2.53, 3.788, 4.446], [-0.006, 3.764, 4.457], [-0.005, 1.261, 4.46], [-2.525, 6.305, 4.461], [-1.284, 3.762, 5.317], [-1.247, 6.3, 5.32], [-3.778, 3.812, 5.352], [-1.274, 1.232, 5.345], [1.253, 3.773, 5.379], [-1.272, 5.02, 6.156], [-1.291, 2.446, 6.219], [-3.781, 2.6, 6.22], [1.253, 5.024, 6.31], [1.246, 2.53, 6.32], [-0.071, 2.602, 7.069], [-2.465, 7.505, 7.084], [-2.539, 2.527, 7.16], [-0.1, 5.024, 7.17], [-2.431, 5.03, 7.163], [-2.05, 6.33, 7.894], [-0.443, 3.729, 7.919], [-0.511, 6.298, 7.922], [-2.073, 3.775, 8.002], [-0.604, 1.266, 9.113], [-1.363, 6.384, 9.94], [-2.695, 3.808, 10.038], [0.396, 3.864, 11.01], [-2.106, 1.872, 11.998], [-4.581, 3.131, 12.002], [-2.118, 5.089, 12.948], [1.079, 5.058, 13.919], [-0.185, 2.564, 13.847], [-3.335, 2.538, 14.868], [-3.35, 5.666, 15.816], [-0.821, 4.43, 15.805], [-0.803, 1.32, 16.772], [-2.67, 3.754, 17.719], [-1.49, 6.298, 17.737], [0.488, 3.844, 18.716]]}, "structure_relaxed_in_r2scan": {"lattice_angstrom": [[2.518, 5.035, 0.0], [-5.035, 2.518, 0.0], [-1.786, 0.658, 31.486]], "species": ["Pt", "Pt", "La", "Pt", "La", "C", "C", "C", "C", "C", "C", "C", "C", "C", "C", "C", "C", "C", "C", "C", "C", "C", "C", "C", "C", "C", "C", "C", "C", "C", "C", "C", "C", "C", "C", "C", "C", "C", "C", "C", "C", "C", "C", "C", "C", "C", "C", "C", "C", "C", "C", "C", "C", "C", "C", "C", "C", "C", "C", "C", "C", "C", "C", "C", "C", "C", "C", "C", "C", "C", "C", "C", "C", "C", "C", "C", "C", "C", "C", "C", "C", "C", "C", "C", "C", "C", "C", "C", "C", "C", "C", "C", "C", "C", "C", "C", "C", "C", "La", "Pt", "Pt", "La", "Pt", "Pt", "La", "Pt", "Pt", "La", "Pt", "Pt", "La", "Pt", "Pt", "La"], "cartesian_positions_angstrom": [[-0.302, 1.103, -11.976], [-2.82, 2.557, -11.947], [-0.504, 3.742, -10.255], [-3.456, 4.523, -10.034], [-1.457, 6.856, -9.282], [1.3, 2.929, -8.008], [-1.266, 4.622, -7.944], [-1.33, 2.978, -7.922], [1.308, 4.609, -7.96], [0.004, 2.585, -7.189], [0.011, 4.955, -7.158], [-2.516, 5.036, -7.13], [-2.43, 2.606, -7.056], [2.447, 4.974, -7.068], [-0.021, 1.262, -6.317], [-2.502, 1.268, -6.306], [-2.606, 3.801, -6.205], [-2.46, 6.278, -6.209], [0.014, 3.773, -6.179], [-1.258, 1.268, -5.375], [-3.816, 3.784, -5.341], [-1.234, 6.291, -5.35], [-1.264, 3.784, -5.326], [1.272, 3.766, -5.314], [-3.777, 2.516, -4.457], [1.265, 5.042, -4.458], [-1.266, 2.521, -4.459], [1.25, 2.519, -4.442], [-1.249, 5.035, -4.45], [0.0, 5.036, -3.561], [-2.518, 2.518, -3.561], [-2.518, 5.036, -3.561], [0.0, 0.0, -3.561], [0.0, 2.518, -3.561], [0.0, 6.294, -2.67], [-2.518, 3.777, -2.67], [-2.518, 6.294, -2.67], [0.0, 1.259, -2.67], [0.0, 3.777, -2.67], [1.259, 3.777, -1.78], [-1.259, 1.259, -1.78], [-1.259, 3.777, -1.78], [-1.259, 6.294, -1.78], [-3.777, 3.777, -1.78], [1.259, 5.036, -0.89], [-1.259, 2.518, -0.89], [-1.259, 5.036, -0.89], [-3.777, 2.518, -0.89], [1.259, 2.518, -0.89], [-2.518, 5.036, 0.0], [0.0, 0.0, 0.0], [0.0, 2.518, 0.0], [0.0, 5.036, 0.0], [-2.518, 2.518, 0.0], [-2.518, 6.294, 0.89], [0.0, 1.259, 0.89], [0.0, 3.777, 0.89], [-2.518, 1.259, 0.89], [-2.518, 3.777, 0.89], [-1.259, 3.777, 1.78], [-1.259, 6.294, 1.78], [-3.777, 3.777, 1.78], [1.259, 3.777, 1.78], [-1.259, 1.259, 1.78], [-1.259, 5.036, 2.67], [-3.777, 2.518, 2.67], [1.259, 2.518, 2.67], [1.259, 5.036, 2.67], [-1.259, 2.518, 2.67], [0.0, 2.518, 3.561], [0.0, 5.036, 3.561], [-2.518, 2.518, 3.561], [-2.518, 5.036, 3.561], [0.0, 0.0, 3.561], [-2.517, 1.249, 4.446], [-2.521, 3.783, 4.442], [0.002, 3.767, 4.458], [0.001, 1.26, 4.456], [-2.517, 6.303, 4.457], [-1.272, 3.769, 5.313], [-1.247, 6.309, 5.321], [-3.771, 3.81, 5.347], [-1.266, 1.229, 5.342], [1.265, 3.782, 5.374], [-1.259, 5.026, 6.168], [-1.283, 2.439, 6.212], [-3.765, 2.593, 6.215], [1.27, 5.021, 6.308], [1.266, 2.536, 6.311], [-0.064, 2.632, 7.034], [-2.449, 7.546, 7.098], [-2.521, 2.533, 7.151], [-0.074, 5.022, 7.17], [-2.43, 5.036, 7.173], [-2.026, 6.329, 7.922], [-0.437, 3.701, 7.925], [-0.484, 6.302, 7.942], [-2.072, 3.767, 8.01], [-0.718, 1.172, 9.235], [-1.445, 6.396, 9.97], [-2.688, 3.788, 10.057], [0.274, 3.787, 10.996], [-2.149, 1.839, 11.997], [-4.6, 3.172, 12.005], [-2.164, 5.128, 12.888], [1.039, 5.022, 13.864], [-0.214, 2.538, 13.879], [-3.334, 2.555, 14.854], [-3.353, 5.718, 15.808], [-0.852, 4.449, 15.777], [-0.838, 1.29, 16.739], [-2.709, 3.758, 17.671], [-1.527, 6.292, 17.736], [0.448, 3.824, 18.68]]}}], "notes_on_the_results": {"notes": ["the search could add or remove atoms at the chemical potentials given, as if from a reservoir, and the interface energy includes what that gained; had the two crystals been their only source, with pure elements left over, the same cells would give 5.10 J/m², or less if those elements reacted in turn"]}, "run_times": ["structure search with the learned potential PET-MAD (114 atoms): 831 s on 16 vCPUs (AMD EPYC).", "r²SCAN relaxation in our DFT code (114 atoms): 133 s on 16 vCPUs (AMD EPYC).", "r²SCAN single point in our DFT code (114 atoms): 160 s on 16 vCPUs (AMD EPYC)."]}